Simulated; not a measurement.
{"formula": "WMo3Te2Se6", "space_group": "P3m1", "property": "refractive index and optical absorption", "method": {"name": "r²SCAN+rVV10 by independent particles, moved to HSE06's gap, without excitons, local fields, phonons or spin–orbit coupling", "program": "dft", "known_error": "In our tests on 54 crystals with direct gaps over 1.2 eV, it missed the refractive index measured below the gap by 3% on average, while Abbe numbers were about a quarter too high, and absorption near the edge was often only half the measured."}, "notes": ["Local fields would lower the index and the absorption most for light polarised perpendicular to its layers. In our tests on four layered semiconductors, that index less the one within the layers was 0.2 to 0.6 too high, so a large birefringence may be half the real one, and a small one many times too small or of the wrong sign. If p, d or f levels of W and Te form a band edge, spin–orbit coupling mixes them, which can brighten a weak or forbidden transition, though not one that parity forbids, and can shrink the spread between polarisations.", "The remaining notes are on the crystal's structure and ground state.", "Without spin–orbit coupling, a narrow gap in r²SCAN+rVV10 of a compound of Sb, Te, Hg or Tl can be too wide as well as too narrow."], "caution": "Some of these results are doubtful; see the notes after them.", "values": {"refractive_index_at_long_wavelengths": 3.71, "electronic_permittivity": 13.7, "refractive_index_at_589_nm": 4.34, "refractive_index_at_589_nm_by_polarisation": {"across c": 4.69, "along c": 3.63}, "birefringence_at_long_wavelengths": 0.787, "birefringence_at_589_nm": 1.062, "abbe_number": null, "onset_of_direct_absorption_at_1_per_μm_eV": 1.48, "onset_above_band_gap_eV": 0.6, "onset_of_direct_absorption_at_10_per_μm_eV": 1.76, "direct_absorption_at_589_nm_per_μm": 21, "efficiency_of_an_ideal_solar_cell_0.5_μm_thick_by_direct_absorption_percent": 16.6}, "structure": {"cell": {"a": 3.358, "c": 26.798}, "sites": [["W", "1a", 0, 0, 0], ["Mo", "1a", 0, 0, 0.4854], ["Mo", "1b", "1/3", "2/3", 0.243], ["Mo", "1b", "1/3", "2/3", 0.7423], ["Te", "1a", 0, 0, 0.6726], ["Te", "1a", 0, 0, 0.8119], ["Se", "1a", 0, 0, 0.1818], ["Se", "1a", 0, 0, 0.3042], ["Se", "1b", "1/3", "2/3", 0.0614], ["Se", "1b", "1/3", "2/3", 0.4243], ["Se", "1b", "1/3", "2/3", 0.5467], ["Se", "1b", "1/3", "2/3", 0.9386]], "relaxed_in": "r²SCAN+rVV10", "starting_structure": "a calculated one from the Alexandria database"}, "ground_state": {"method": "r²SCAN+rVV10", "program": "dft", "energy_above_hull_meV_per_atom": 25, "magnetic_order": "none"}, "notes_on_the_results": {"notes": ["Every transition is moved up by 0.29 eV, which makes the least direct gap 1.04 eV, as in HSE06. The band gap in HSE06 is 0.89 eV, and without phonons nothing is absorbed between the two.", "The transition across r²SCAN+rVV10's least direct gap, at K, is weak: its Kane energy 2|p|²/m is 0.01 eV, as a mean over polarisations (0.02 across c and 0.00 along c). That is summed over the 2 transitions within about 0.03 eV of the lowest. The first transition at that point whose mean Kane energy is 1 eV or more lies 0.65 eV higher.", "Direct absorption that is under 1 per μm, but can still matter in a thick piece, begins at the least direct gap of 1.04 eV.", "Some polarisation reaches 1 per μm at 1.48 eV, and at 1.79 eV all of them do, a spread of 0.31 eV. By axis, it is first reached at 1.48 eV across c and 1.79 eV along c.", "Up to 8 eV, the mean ε₂, smoothed, has peaks of 16 at 2.9 eV and 16 at 4.9 eV.", "Light of 589 nm lies above the direct gap, so the index there is the real part of a complex one, which we haven't tested and which can change fast with the wavelength. The mean index rises by 0.2434 from 656 to 486 nm, for an Abbe number of 13.8, which doesn't count, since the crystal absorbs at or near those wavelengths.", "Sunlight (AM1.5G) offers 52.1 mA/cm² above the band gap of 0.89 eV, of which a film 500 nm thick on a mirror, with no reflection at its front, absorbs 30.8 by direct transitions. With only the radiative loss of a perfect absorber with that gap, a film's efficiency would be 16.6%.", "Spin–orbit coupling, which is left out, narrows the least direct gap by 0.18 eV, and may move the onsets by as much.", "The onsets share the error of HSE06's gap. In our tests on 27 semiconductors to which it gave under 1 eV, HSE06 missed the measured gap by 0.2 eV on average."]}, "run_times": {"this_property": ["HSE06 single point with band energies (12 atoms, 64 k-points, bands at 5 k-points): 59 s on 16 vCPUs (AMD EPYC).", "HSE06 single point (12 atoms, 64 k-points): 66 s on 16 vCPUs (AMD EPYC).", "r²SCAN+rVV10 single point with independent-particle optics, 2 runs (12 atoms, 144 k-points): 77 s (1 k-point for the optics, 38 empty bands) and 11 min (70 empty bands) on 4 vCPUs (AMD EPYC).", "Together these used 81 vCPU-minutes."]}}